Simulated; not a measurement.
{"formula": "Ca6Al2Sb", "space_group": "Immm", "property": "orbital make-up of the electronic states", "method": {"name": "r²SCAN, with Löwdin's projections of the states", "program": "our DFT code", "known_error": "In our tests on 61 crystals, our DFT code and VASP agreed within 0.05 eV on a centre and 1 point on a share nine times in ten, but another choice of orbitals often changes a share by 10 to 60% of itself, and typically moves a centre by 0.1 eV, or by 0.3 for an early metal's d and 0.7 for a metal's p."}, "notes": ["Our DFT code projects the states on free atoms' orbitals, made orthogonal by Löwdin's method, and our own script averages over energy, so counts and shares are approximate.", "A shell's centre is the mean energy of the middle 80% of its filled states, over all its element's atoms, and its marks are the means around their 10% and 90% points. Its count includes its share of the bonds, so a formally empty shell has one too.", "Energies are from the Fermi level, and states are counted down to −17 eV. A shell may have gaps between its marks, so its centre is a mean and needn't be a level. Weight in a distant band can pull a mark far out, and the centre too.", "Densities of states are of both spins, and are converged to about 5%, except beside narrow peaks and in dips. Those at the Fermi level are averaged over about 0.1 eV, so beside a steep edge they take in its tail.", "The rest of the states lies in shells that aren't named, such as most elements' outer s, or in no orbital, as between the atoms. Most metals' empty p shells aren't projected on, so their neighbours' counts and shares take in part of that weight.", "The empty d shell of Ca is projected on for the shares, and not for the counts.", "The d shell of Ca is wide enough to take in part of the neighbours' states, so its weight at the Fermi level can be too high.", "These states are calculated without spin–orbit coupling, which would split Sb 5p."], "values": {"filled_shells": {"Al 3p": {"electrons_per_atom": 3.3, "centre_eV": -1.36, "lower_mark_eV": -3.6, "upper_mark_eV": -0.3}, "Sb 5s": {"electrons_per_atom": 1.8, "centre_eV": -9.35, "lower_mark_eV": -9.4, "upper_mark_eV": -7.3}, "Sb 5p": {"electrons_per_atom": 4.8, "centre_eV": -2.49, "lower_mark_eV": -3.4, "upper_mark_eV": -1.2}}, "states_at_the_fermi_level_per_eV_per_atom": 0.64, "mean_states_per_eV_per_atom_in_ranges_from_the_fermi_level": {"−1.5 to 0 eV": 0.62, "−0.3 to 0 eV": 0.71, "0 to 0.3 eV": 0.74, "0 to 1.5 eV": 0.74}, "shares_at_the_fermi_level_percent": {"Ca 3d": 53, "Al 3p": 24, "Sb 5p": 2, "the rest": 21}, "states_at_the_fermi_level_per_eV_per_atom_of_its_element": {"Ca 3d": 0.51, "Al 3p": 0.68, "Sb 5s": 0.013, "Sb 5p": 0.11}}, "structure": {"cell": {"a": 10.056, "b": 10.217, "c": 11.197}, "sites": [["Ca", "8l", 0, 0.2907, 0.2418], ["Ca", "8m", 0.2065, 0, 0.1721], ["Ca", "8n", 0.2679, 0.318, 0], ["Al", "4g", 0, 0.1349, 0], ["Al", "4i", 0, 0, 0.3857], ["Sb", "2b", 0, 0.5, 0.5], ["Sb", "2d", 0.5, 0, 0.5]], "relaxed_in": "r²SCAN", "starting_structure": "a calculated one from the Alexandria database"}, "ground_state": {"method": "r²SCAN", "program": "our DFT code", "energy_above_hull_meV_per_atom": 96, "magnetic_order": "none"}, "notes_on_the_results": {"notes": ["Within 1.5 eV of the Fermi level the density of states, per eV and atom and averaged over about 0.1 eV, is highest (1.12) at the upper end of that range. Within 1.5 eV of the Fermi level it is lowest (0.42) at −1.20 eV."]}, "run_times": {"this_property": ["Our DFT code, r²SCAN single point with density of states, 2 runs (18 atoms, 5×5×5 k-mesh, 9×9×9 k-mesh for the density of states): 47 to 50 s each on 16 vCPUs (AMD EPYC).", "Of these, the runs added for the analysis of the shells (methods run: r²SCAN) used 13 vCPU-minutes.", "Of these, the runs added for the analysis of the Fermi level (methods run: r²SCAN) used 13 vCPU-minutes.", "A calculation may also rest on runs that weren't added for it."]}}